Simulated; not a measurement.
{"formula": "ZnSb", "space_group": "Pbca", "property": "an insulator's band gap by Slater's half-occupation idea, a semilocal stand-in for GW", "method": {"name": "the DFT-1/2 method, starting from the crystal as relaxed in r²SCAN", "program": "VASP 6.6.1; Quantum ESPRESSO 7.5 for the free atoms' tabulated potentials", "run_in": "PBEsol-1/2", "in_general": "Ferreira, Marques and Teles's method (2008) adds to PBEsol the change in an atom's potential on losing half an electron, cut off to give the widest gap. It is self-consistent, without spin–orbit coupling. Against Tran and Blaha's measured gaps (2017), ours average 0.3 eV too wide for 32 semiconductors (at worst 1.0), and too narrow for five wide-gap oxides (0.5), seven wide-gap halides (1.0), and copper(I) oxide and halides (0.9). Quantum ESPRESSO's atomic code gives that change in the potential, and VASP the levels. Our own scripts trim the change, add it to the PAW data, choose the shells and radii, and find the band edges.", "caveats": ["Its base functional and its rule for d shells were kept here partly because the alternatives overshot measured gaps further, and this crystal may have been among those compared."]}, "values": {"band_gap_in_PBEsol-1/2_in_eV": 0.34, "excess_of_the_least_direct_gap_over_the_band_gap_in_PBEsol-1/2_in_eV": 0.28}, "structure": {"cell": {"a": 6.22, "b": 7.729, "c": 8.138}, "sites": [["Zn", "8c", 0.0366, 0.1041, 0.1269], ["Sb", "8c", 0.1416, 0.5832, 0.8914]], "relaxed_in": "r²SCAN", "starting_structure": "a measured one from the Crystallography Open Database"}, "notes_on_the_results": {"notes": ["Band gap in PBEsol-1/2, by VASP, on the structure that r²SCAN gave: 0.34 eV, indirect, from a point near k = (0.43, 0, 0) to a point near k = (0, 0, 0.38). The least direct gap is 0.62 eV, at a point near k = (0.46, 0, 0). Here k is in the reciprocal axes of the conventional cell.", "In plain PBEsol, the valence top's projection on the atoms' orbitals is 67% Sb p and 15% Zn p. A quarter of an electron was taken from Sb 5p, since its atoms are bonded to corrected atoms and share the hole with them.", "The radius was scanned on a coarser k-mesh, where plain PBEsol gives no gap. With Sb 5p's potential cut off at 1.91, 2.23 and 2.61 Å, the gap is 0.33, 0.37 and 0.26 eV, so 2.14 Å was taken, at the peak of a curve through those.", "With the correction, the projection is 72% Sb p and 14% Zn p at the valence top, and 40% Zn s, 28% Sb s and 16% Sb p at the conduction bottom.", "Band gap in r²SCAN itself, by our DFT code in the ground state: 0.36 eV, indirect, from a point near k = (0.43, 0, 0) to a point near k = (0.27, 0.24, 0.12)."]}, "run_times": {"this_calculation": ["VASP, PBEsol-1/2 ground state and band-edge search, with the coarser runs that choose the correction (16 atoms, 48 k-points): 26 min on 16 vCPUs (AMD EPYC)."]}}